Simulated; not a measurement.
{"formula": "La3AlTe6", "space_group": "Cmc2_1", "property": "electric field gradients and quadrupole couplings", "method": {"name": "r²SCAN+rVV10", "program": "dft", "known_error": "In our tests on 74 crystals, 83 quadrupole couplings of various elements lay typically 10% from the measured ones, and within 25% four times in five, though small ones can be far off."}, "notes": ["The gradients are for atoms at rest. Vzz is the tensor's principal value of largest size. A coupling is the size of eQVzz/h, for the isotope's tabulated quadrupole moment Q (Stone, IAEA, INDC(NDS)-0833, 2021). A site's number counts its element's sites in the structure's order.", "Spin–orbit coupling is left out, which can move the gradients at and beside Te. In our tests it moved some heavy elements' by next to nothing, and Bi's in Bi₂Se₃ by over half.", "The remaining notes are on the crystal's structure and ground state.", "The gap in r²SCAN+rVV10 is typically 20 to 30% too narrow, by our tests.", "With spin–orbit coupling a gap in r²SCAN+rVV10 is usually too narrow, so it needn't be nearer the real one than the gap without."], "caution": "The crystal's structure or ground state is in some doubt; see the notes after the results.", "values": {"sites": {"La1": {"Vzz_1e21_V_per_m2": -5.13, "asymmetry": 0.7, "isotope": "139La", "quadrupole_coupling_size_MHz": 25.6, "highest_NQR_line_MHz": 5.19}, "La2": {"Vzz_1e21_V_per_m2": -6.32, "asymmetry": 0.37, "isotope": "139La", "quadrupole_coupling_size_MHz": 31.5, "highest_NQR_line_MHz": 6.65}, "Al": {"Vzz_1e21_V_per_m2": 0.86, "asymmetry": 0.21, "Vzz_axis": "along b", "isotope": "27Al", "quadrupole_coupling_size_MHz": 3.04, "highest_NQR_line_MHz": 0.904}, "Te1": {"Vzz_1e21_V_per_m2": 27.8, "asymmetry": 0.15}, "Te2": {"Vzz_1e21_V_per_m2": 14.5, "asymmetry": 0.24}, "Te3": {"Vzz_1e21_V_per_m2": -3.11, "asymmetry": 0.79}, "Te4": {"Vzz_1e21_V_per_m2": 21.1, "asymmetry": 0.42}}}, "structure": {"cell": {"a": 12.517, "b": 15.355, "c": 7.452}, "sites": [["La", "4a", 0, 0.0986, 0], ["La", "8b", 0.1807, 0.4026, 0.1063], ["Al", "4a", 0, 0.2975, 0.647], ["Te", "4a", 0, 0.2789, 0.2981], ["Te", "4a", 0, 0.458, 0.7836], ["Te", "8b", 0.1626, 0.0357, 0.3024], ["Te", "8b", 0.1676, 0.2359, 0.8146]], "relaxed_in": "r²SCAN+rVV10", "starting_structure": "a calculated one from the Alexandria database"}, "ground_state": {"method": "r²SCAN+rVV10", "program": "dft", "energy_above_hull_meV_per_atom": 30, "magnetic_order": "none"}, "notes_on_the_results": {"notes": ["By Löwdin's projections, Al's p orbital along the axis of Vzz holds 0.59 electrons, and the two across it 0.63 each on average. These counts move charge from anions to cations, so they compare only between sites with like neighbours, and to about 0.03 electron. In our tests an imbalance of under 0.2 electron followed the gradient poorly.", "The remaining notes are on the crystal's structure and ground state.", "The ground state's band edges weren't searched for again with spin–orbit coupling, so its gap with that may be too wide."]}, "run_times": {"this_property": ["r²SCAN+rVV10 single point with electric field gradients (20 atoms, 54 k-points): 32 s on 16 vCPUs (AMD EPYC).", "r²SCAN+rVV10 single point (20 atoms, 54 k-points): 45 s on 16 vCPUs (AMD EPYC).", "Together these used 21 vCPU-minutes."]}}